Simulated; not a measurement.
{"formula": "Na6Si3OS8", "space_group": "P2_1/c", "property": "the band gap as a Kohn–Sham gap plus an explicit derivative discontinuity", "method": {"name": "the GLLB-SC potential, starting from the crystal as relaxed in r²SCAN", "program": "GPAW 26.7.0", "run_in": "GLLB-SC", "in_general": "Kuisma and colleagues' potential (2010) models exact exchange, and jumps when an electron is added. It runs self-consistently on the ground state's structure, in any antiferromagnetic order, without spin–orbit coupling. Against measured gaps (Tran and Blaha's list, 2017), at measured cells, ours err by 0.35 eV without bias for 29 common s–p semiconductors. They average 0.8 eV too high for 19 wide-gap insulators, and 0.9 too low for four copper(I) compounds. GPAW gives the levels and the discontinuity, and our own scripts find the band edges. Any check in JDFTx uses pseudopotentials from an atomic solver of our own, since it can't read GPAW's files."}, "structure": {"cell": {"a": 6.798, "b": 14.33, "c": 17.489, "beta": 112.23}, "sites": [["Na", "4e", 0.0105, 0.0744, 0.0888], ["Na", "4e", 0.0712, 0.6521, 0.8626], ["Na", "4e", 0.1024, 0.1861, 0.3256], ["Na", "4e", 0.2739, 0.0622, 0.5277], ["Na", "4e", 0.3485, 0.5011, 0.2919], ["Na", "4e", 0.4592, 0.1726, 0.9869], ["Si", "4e", 0.1911, 0.6462, 0.6509], ["Si", "4e", 0.3043, 0.643, 0.1246], ["Si", "4e", 0.4884, 0.2321, 0.1754], ["O", "4e", 0.1874, 0.7417, 0.1295], ["S", "4e", 0.0869, 0.5381, 0.1229], ["S", "4e", 0.1026, 0.1164, 0.843], ["S", "4e", 0.2092, 0.2464, 0.072], ["S", "4e", 0.2464, 0.6757, 0.3417], ["S", "4e", 0.2863, 0.5622, 0.574], ["S", "4e", 0.4116, 0.141, 0.2603], ["S", "4e", 0.4179, 0.6357, 0.0301], ["S", "4e", 0.4365, 0.6289, 0.775]], "relaxed_in": "r²SCAN", "starting_structure": "a measured one from the Crystallography Open Database"}, "values": {"band_gap_in_GLLB-SC_in_eV": 6.33, "excess_of_the_least_direct_gap_over_the_band_gap_in_GLLB-SC_in_eV": 0}, "notes_on_the_results": {"notes": ["Band gap in GLLB-SC, by GPAW, on the structure that r²SCAN gave: 6.33 eV, direct, at the zone-boundary point k = (0.5, 0, 0). Here k is in the reciprocal axes of the conventional cell.", "The Kohn–Sham levels lie 4.47 eV apart, and the derivative discontinuity raises the empty ones by 1.85 eV.", "Band gap in r²SCAN itself, by our DFT code in the ground state: 4.09 eV, indirect, from the zone-boundary point k = (0.5, 0, 0) to Γ."]}, "run_times": {"this_calculation": ["GPAW, GLLB-SC ground state and band-edge search (72 atoms, 8 k-points): 8.5 h on 32 vCPUs (AMD EPYC)."]}}